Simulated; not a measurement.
{"formula": "LuBiO4", "space_group": "P2/c", "property": "Seebeck coefficient against doping and temperature", "of": {"carriers": "electrons"}, "method": {"name": "Boltzmann equation at a constant relaxation time, on r²SCAN's bands with spin–orbit coupling", "program": "The DFT code and BoltzTraP2 26.3.1", "known_error": "In our tests on 18 doped crystals with gaps under 1 eV in r²SCAN, it missed 76 measured coefficients by 24 μV/K in the median, and nine in ten by under 100."}, "notes": ["BoltzTraP2 interpolated the bands from 275 k-points that symmetry leaves distinct, and misses further points near the edges by about 1 meV.", "Each mass is that of one parabolic band with as many electrons and the same conductivity or Seebeck coefficient. Those are of the electrons alone, and count the undoped crystal's own among them.", "The values without an axis are for grains of all orientations side by side. In so low a symmetry the axes are the conductivity's principal ones, which are found anew at each doping and temperature.", "While one sign of carrier conducts, the coefficient depends on how the relaxation time changes with energy, and not on its length. The second set of values has scattering in proportion to the density of states, which in doped crystals missed measurements by more, nearly always falling short, and sometimes had the wrong sign.", "The highest power factor is sought among the dopings of 10¹⁷ to 10²¹ per cm³ that give the coefficient the carriers' own sign, and leave the Fermi level within 0.5 eV of the gap.", "Doping only moves the Fermi level in the static crystal's bands, which is crude at 10²¹ per cm³. Phonon drag and polarons are left out, and whether the crystal can be so doped or so heated isn't calculated."], "caution": "Some of these results are doubtful; see the notes after them.", "structure": {"cell": {"a": 5.184, "b": 5.415, "c": 5.404, "beta": 92.38}, "sites": [["Lu", "2e", 0, 0.2413, 0.25], ["Bi", "2f", 0.5, 0.7318, 0.25], ["O", "4g", 0.2424, 0.0502, 0.5575], ["O", "4g", 0.2463, 0.4542, -0.0341]], "relaxed_in": "r²SCAN", "starting_structure": "a calculated one, made by putting other elements into a structure from the Materials Project or the Crystallography Open Database and relaxing it with the learned potential PET-OMat"}, "values": {"net_doping_per_cm3": [1e+18, 1e+19, 1e+20, 1e+21], "seebeck_coefficient_microvolt_per_K": {"300 K": [-347, -164, -49, null], "600 K": [-442, -249, -96, null], "900 K": [-454, -305, -135, null]}, "seebeck_coefficient_with_scattering_by_density_of_states_microvolt_per_K": {"300 K": [-292, -118, -21, null], "600 K": [-382, -192, -48, null], "900 K": [-414, -241, -76, null]}, "seebeck_coefficient_by_axis_microvolt_per_K": {"best conducting": {"300 K": [-348, -165, -50, null], "600 K": [-443, -250, -96, null], "900 K": [-461, -306, -136, null]}, "second": {"300 K": [-346, -163, -49, null], "600 K": [-440, -248, -95, null], "900 K": [-440, -304, -134, null]}, "third": {"300 K": [-346, -163, -49, null], "600 K": [-440, -248, -95, null], "900 K": [-456, -304, -135, null]}}, "conductivity_over_relaxation_time_1e18_per_ohm_m_s": {"300 K": [0.086, 0.83, 6.8, null], "600 K": [0.078, 0.76, 6.5, null], "900 K": [0.092, 0.7, 6.1, null]}, "conductivity_over_relaxation_time_by_axis_1e18_per_ohm_m_s": {"best conducting": {"300 K": [0.12, 1.2, 9.6, null], "600 K": [0.11, 1.1, 9.2, null], "900 K": [0.13, 0.99, 8.7, null]}, "second": {"300 K": [0.069, 0.67, 5.4, null], "600 K": [0.062, 0.61, 5.1, null], "900 K": [0.073, 0.55, 4.8, null]}, "third": {"300 K": [0.068, 0.66, 5.3, null], "600 K": [0.062, 0.6, 5.1, null], "900 K": [0.073, 0.55, 4.8, null]}}, "undoped_seebeck_coefficient_microvolt_per_K": {"600 K": -640, "900 K": -436}, "undoped_seebeck_coefficient_with_scattering_by_density_of_states_microvolt_per_K": {"600 K": -743, "900 K": -478}, "undoped_seebeck_coefficient_by_axis_microvolt_per_K": {"best conducting": {"600 K": -678, "900 K": -461}, "second": {"600 K": -546, "900 K": -383}, "third": {"600 K": -671, "900 K": -448}}, "undoped_conductivity_over_relaxation_time_1e18_per_ohm_m_s": {"600 K": 0.0012, "900 K": 0.046}, "undoped_conductivity_over_relaxation_time_by_axis_1e18_per_ohm_m_s": {"best conducting": {"600 K": 0.0017, "900 K": 0.063}, "second": {"600 K": 0.001, "900 K": 0.038}, "third": {"600 K": 0.00097, "900 K": 0.036}}, "undoped_carriers_of_each_sign_per_cm3": {"600 K": 1.5e+16, "900 K": 6e+17}, "fermi_level_above_the_conduction_band_bottom_eV": {"300 K": [-0.04, 0.04, 0.21, null], "600 K": [-0.14, -0.01, 0.2, null], "900 K": [-0.24, -0.07, 0.17, null]}, "conductivity_mass_in_electron_masses": {"300 K": [0.33, 0.34, 0.42, null], "600 K": [0.36, 0.37, 0.43, null], "900 K": [0.4, 0.41, 0.46, null]}, "seebeck_mass_in_electron_masses": {"300 K": [0.32, 0.32, 0.36, null], "600 K": [0.33, 0.34, 0.37, null], "900 K": [0.35, 0.35, 0.38, null]}, "highest_power_factor_over_relaxation_time_1e10_W_per_m_K2_s": {"300 K": 2.3, "600 K": 6.3, "900 K": 11}, "doping_at_that_power_factor_per_cm3": {"300 K": 2e+19, "600 K": 5e+19, "900 K": 1e+20}, "seebeck_coefficient_at_that_power_factor_microvolt_per_K": {"300 K": -131, "600 K": -136, "900 K": -135}, "gap_of_these_bands_eV": 0.94}, "ground_state": {"method": "r²SCAN", "program": "dft", "energy_above_hull_meV_per_atom": 0, "magnetic_order": "none"}, "notes_on_the_results": {"notes": ["The undoped crystal's own electrons and holes change the coefficient by 10 μV/K or more up to 10¹⁸ per cm³ at 900 K, and the second set's often at heavier doping and lower temperature too. Those values hang on the gap, and on giving electrons and holes the same relaxation time. r²SCAN usually makes a gap too narrow. HSE06 gives these bands a gap of 2.06 eV.", "The bands have a gap of 0.94 eV, against a gap of 0.97 eV without spin–orbit coupling.", "Within 0.3 eV of their bottom, the conduction bands have minima at Γ (one valley).", "The undoped values hang on the gap, and the coefficient above all on the assumption that electrons and holes have the same relaxation time. At 600 K they hold only for a perfect crystal, since a real one's defects can outnumber so few carriers. At 600 K the coefficient can be tens of μV/K off, since the sums count no state over 18 kT from the Fermi level. At 300 K the gap is too wide for the sums to give them.", "A null Seebeck coefficient at one doping is where the Fermi level would lie over 0.5 eV beyond the gap, which wasn't calculated.", "The remaining notes are on the crystal's structure and ground state.", "At its size, the gap in r²SCAN is typically 20 to 40% too narrow, by our tests, and can be under half the real one."]}, "run_times": {"this_property": ["r²SCAN+SOC single point with band energies, 3 runs (12 atoms, 126 k-points): from 35 s (bands at 78 k-points) to 62 s (bands at 171 k-points) on 16 vCPUs (Intel Xeon), summing to 2.2 min.", "BoltzTraP2, band interpolation and Boltzmann transport (12 atoms, 16 bands, 275 irreducible k-points): 11 s on 4 vCPUs (AMD EPYC).", "BoltzTraP2, band interpolation and search for valleys (12 atoms, 16 bands, 275 irreducible k-points): 5 s on 4 vCPUs (AMD EPYC).", "Together these used 37 vCPU-minutes."]}}